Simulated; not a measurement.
{"formula": "MgS", "space_group": "Fm-3m", "property": "surface energy and band edges", "of": {"face": "(1 0 0)", "termination": "MgS, with MgS at 2.60 Å beneath it as cut"}, "method": {"name": "r²SCAN on a slab, with HSE06 for the band edges that are marked so", "program": "dft", "known_error": "In our tests on ten faces, ionisation energies were on average 0.4 eV off in HSE06 and 0.8 in r²SCAN, and up to 1.1 and 1.7 too low (MgO), and seven faces' affinities 0.3 and 0.4 eV off on average, and up to 0.9 and 1.2; the surface energy is untested."}, "notes": ["The cut breaks 14.8 Mg–S (2.60 Å) bonds per nm², for the two new faces together.", "The slab is bare and stoichiometric. A learned potential (PET-OMat) chose its cut and starting positions, from which r²SCAN relaxed it, with its middle held. A reconstruction may have been missed.", "The remaining notes are on the crystal's structure and ground state.", "The gap in r²SCAN is typically 20 to 30% too narrow, by our tests."], "caution": "The crystal's structure or ground state is in some doubt; see the notes after the results.", "values": {"surface_energy_J_per_m2": 0.5, "ionisation_energy_eV": 5.63, "electron_affinity_eV": 2.17, "ionisation_energy_hse06_eV": 5.98, "electron_affinity_hse06_eV": 2.17, "gap_at_face_eV": 3.46, "tensile_surface_stress_averaged_over_directions_N_per_m": 1.7, "outer_atoms_move_out_from_slab_middle_A": {"Mg": -0.12, "S": 0.07}}, "structure": {"cell": {"a": 5.204}, "sites": [["Mg", "4a", 0, 0, 0], ["S", "4b", 0.5, 0.5, 0.5]], "relaxed_in": "r²SCAN", "starting_structure": "a measured one from the Crystallography Open Database", "slab": {"atoms": 16, "thickness_A": 20.8, "surface_cell": {"a": 3.68, "b": 3.68, "gamma": 90.0}}}, "ground_state": {"method": "r²SCAN", "program": "dft", "energy_above_hull_meV_per_atom": 0, "magnetic_order": "none"}, "notes_on_the_results": {"notes": ["The remaining notes are on the crystal's structure and ground state.", "Learned potentials relaxed some other structures of this formula and put them higher, and DFT didn't calculate them, so one may still be lower."]}, "run_times": {"this_property": ["The learned potential PET-OMat, screening and relaxations of candidate slabs, 3 runs (at most 128 atoms): from 19 s (1 face) to 50 s (7 faces) on 16 vCPUs, summing to 1.7 min.", "r²SCAN relaxation in a fixed cell, 3 runs (cell with vacuum): from 8 s (12 atoms, 25 k-points, 4 steps) to 18 s (16 atoms, 20 k-points, 3 steps) on 4 vCPUs (AMD EPYC), summing to 36 s.", "r²SCAN relaxation in a fixed cell, 7 runs (cell with vacuum): from 21 s (26 atoms, 16 k-points, 4 steps) to 4.0 min (72 atoms, 8 k-points, 4 steps) on 16 vCPUs, summing to 8.1 min.", "r²SCAN single point, 15 runs: from 1 s (2 atoms, 360 k-points) to 23 s (32 atoms, 6 k-points, cell with vacuum) on 4 vCPUs (AMD EPYC), summing to 1.9 min.", "r²SCAN single point, 5 runs (cell with vacuum): from 10 s (36 atoms, 16 k-points) to 39 s (72 atoms, 8 k-points) on 16 vCPUs, summing to 1.9 min.", "r²SCAN single point with band energies, 3 runs: from 1 s (2 atoms, 5×5×5 k-mesh, bands at 1 k-point) to 10 s (16 atoms, 36 k-points, bands at 23 k-points, cell with vacuum) on 4 vCPUs (AMD EPYC), summing to 12 s.", "r²SCAN single point with band energies, 4 runs (cell with vacuum): from 17 s (22 atoms, 24 k-points, bands at 33 k-points) to 3.2 min (72 atoms, 8 k-points, bands at 18 k-points) on 16 vCPUs, summing to 4.7 min.", "HSE06 single point with band energies (2 atoms, 5×5×5 k-mesh, bands at 3 k-points): 8 s on 16 vCPUs (Intel Xeon).", "HSE06 single point, 5 runs (cell with vacuum): from 19 s (12 atoms, 16 k-points) to 16 min (52 atoms, 6 k-points) on 16 vCPUs, summing to 23 min.", "Together these used 11 vCPU-hours.", "These runs were for 5 cuts of its faces together."]}}